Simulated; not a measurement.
{"formula": "CoSnO3", "space_group": "R3c", "property": "surface energy and band edges", "of": {"face": "(1 0 -1 1)", "terminations": ["O, with Co at 0.44 Å beneath it as cut", "Sn, with O at 0.46 Å and O at 0.90 Å beneath it as cut"]}, "method": {"name": "r²SCAN+U (U = 2.3 eV on Co) on a slab", "program": "dft"}, "notes": ["The cut breaks 11.6 Co–O (2.04 to 2.24 Å) and 11.6 Sn–O (2.04 to 2.12 Å) bonds per nm², for the two new faces together.", "The slab's two sides differ, so its energy and stress are their means, and any pair of numbers is in the order of the terminations.", "The slab is bare and stoichiometric. A learned potential (PET-OMat) chose its cut and starting positions, from which r²SCAN+U relaxed it, with its middle held.", "The values leave out spin–orbit coupling.", "The remaining notes are on the crystal's structure and ground state.", "In our tests on oxides, the gap in r²SCAN with a U missed measured ones by 0.5 eV on average, and was about as often too wide as too narrow.", "r²SCAN+U can choose the wrong magnetic order, or give one to a crystal that really has none."], "caution": "Some of these results are doubtful; see the notes after them.", "values": {"mean_surface_energy_J_per_m2": null, "ionisation_energy_eV": null, "electron_affinity_eV": null}, "structure": {"cell": {"a": 5.285, "c": 13.996}, "sites": [["Co", "6a", 0, 0, 0], ["Sn", "6a", 0, 0, 0.2128], ["O", "18b", 0.0382, 0.3601, 0.2796]], "relaxed_in": "r²SCAN+U (U = 2.3 eV on Co)", "starting_structure": "a calculated one from the Alexandria database", "slab": {"atoms": 50, "thickness_A": 21.8, "surface_cell": {"a": 5.28, "b": 5.57, "gamma": 118.3}}}, "ground_state": {"method": "r²SCAN+U", "program": "dft", "energy_above_hull_meV_per_atom": 11, "magnetic_order": "antiferromagnetic"}, "notes_on_the_results": {"notes": ["Those differ slightly, which adds to the error of any difference between the runs, and can by itself fail a check.", "The slab, or the cell that it's set against, may not have kept the crystal's state of spins and orbitals, since the slab has under a quarter of that cell's gap. So its figures are unreliable, and none is given as a value.", "In the slab's middle, the orbitals that have a U started from the crystal's own filling. Near its faces they went on from a thinner slab's, which had started from that too. The free atoms were slightly shaken. Some or all of the outer Co ions ended in another filling than the crystal's. The outer ions' other fillings weren't searched, and one may lie lower."], "on_the_method": {"known_error": "None applies, since it gives no value."}}, "run_times": {"this_property": ["The learned potential PET-OMat, first guess at the structure, which DFT may not use (10 atoms): 8 s on 4 vCPUs (AMD EPYC).", "The learned potential PET-OMat, screening and relaxations of candidate slabs, 4 runs (at most 96 atoms): from 63 s (1 face) to 2.4 min (13 faces) on 16 vCPUs, summing to 6.1 min.", "r²SCAN+U single point (50 atoms, 16 k-points, spin-polarised, cell with vacuum): 18 min on 16 vCPUs (Intel Xeon).", "r²SCAN+U single point (50 atoms, 121 k-points, spin-polarised, cell with vacuum): 71 min on 32 vCPUs (Intel Xeon).", "r²SCAN+U single point, 5 runs (spin-polarised): from 22 s (10 atoms, 96 k-points) to 79 s (20 atoms, 72 k-points) on 4 vCPUs (Intel Xeon), summing to 3.7 min.", "r²SCAN+U single point, 22 runs (spin-polarised): from 28 s (30 atoms, 16 k-points, cell with vacuum) to 18 min (50 atoms, 110 k-points, cell with vacuum) on 16 vCPUs, summing to 2.0 h.", "r²SCAN+U single point (100 atoms, 66 k-points, spin-polarised, cell with vacuum): 31 min on 32 vCPUs (Intel Xeon).", "r²SCAN+U relaxation in a fixed cell, with its SCF unconverged (30 atoms, 16 k-points, spin-polarised, cell with vacuum): 7.2 min on 16 vCPUs (Intel Xeon).", "r²SCAN+U relaxation in a fixed cell (30 atoms, 16 k-points, spin-polarised, cell with vacuum, 11 steps): 56 min on 16 vCPUs (Intel Xeon).", "r²SCAN+U relaxation in a fixed cell, 18 runs (spin-polarised): from 19 s (10 atoms, 96 k-points, 5 steps) to 14 min (50 atoms, 49 k-points, cell with vacuum, 6 steps) on 16 vCPUs, summing to 74 min.", "r²SCAN+U single point with band energies, 2 runs (spin-polarised, cell with vacuum): 4.4 min (60 atoms, 24 k-points, bands at 29 k-points) and 11 min (50 atoms, 121 k-points, bands at 38 k-points) on 16 vCPUs (Intel Xeon).", "r²SCAN+U single point with band energies (10 atoms, 4×4×4 k-mesh, bands at 1 k-point, spin-polarised): 20 s on 4 vCPUs (Intel Xeon).", "HSE06 single point with band energies (10 atoms, 4×4×4 k-mesh, bands at 1 k-point, spin-polarised): 38 s on 16 vCPUs (AMD EPYC).", "HSE06 single point, with its SCF unconverged, 2 runs (spin-polarised, cell with vacuum): 14 min (30 atoms, 16 k-points) and 28 min (60 atoms, 12 k-points) on 16 vCPUs (Intel Xeon).", "HSE06 single point, 3 runs (spin-polarised, cell with vacuum): from 82 min (40 atoms, 9 k-points) to 2.6 h (30 atoms, 16 k-points) on 16 vCPUs (Intel Xeon), summing to 6.3 h.", "HSE06 single point, unfinished (60 atoms, 12 k-points, spin-polarised, cell with vacuum): 6.7 h on 16 vCPUs (AMD EPYC).", "Together these used 354 vCPU-hours.", "These runs were for 5 cuts of its faces together."]}}